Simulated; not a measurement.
{"formula": "BiMg2VO6", "space_group": "Pnma", "property": "relaxed structure and ground state", "method": {"name": "r²SCAN0", "program": "dft", "in_general": "The crystal is relaxed with density functional theory in a plane-wave PAW code, using r²SCAN0, a hybrid of r²SCAN with a quarter of exact exchange, with spin. DFT starts from a learned potential's guess (PET-MAD or PET-OMat) where that lies near the starting structure, and from the starting structure too where the guess goes far. A few collinear magnetic orders are tried wherever a moment survives, and the relaxation keeps the starting symmetry unless such an order lowers it. All this is at 0 K, for perfectly ordered crystals, without zero-point energy, spin–orbit coupling, a Hubbard U or long-range dispersion forces. Here r²SCAN relaxes each crystal first and searches its magnetic orders. r²SCAN0 then relaxes it again on a coarser k-mesh, and its energy is corrected to the usual mesh by the change that r²SCAN shows between the two. In HSE06, where we tested it, that leaves an error of about 2 meV per atom in an insulator, and up to 20 in a metal. Where both functionals give a crystal no moments and a gap of over 0.15 eV, and r²SCAN shows that the coarser mesh displaces its structure, that is corrected in the same way.", "caveats": ["Spin–orbit coupling, which is left out, may narrow this gap. In our tests on 266 insulators with bismuth, pooled over methods from PBE and r²SCAN to hybrids and G₀W₀, it took 0.45 eV off the gap in the median, and up to 1.7."]}, "values": {"volume_Å3_per_atom": 12.96, "density_g_per_cm3": 5.18, "band_gap_eV": 5.72, "least_direct_gap_eV": 5.72, "magnetic_order": "none"}, "structure": {"cell": {"a": 12.202, "b": 5.409, "c": 7.856}, "sites": [["Bi", "4c", 0.0917, 0.25, 0.0095], ["Mg", "4c", 0.4073, 0.25, 0.1878], ["Mg", "4c", 0.4147, 0.25, 0.8029], ["V", "4c", 0.1986, 0.25, 0.4841], ["O", "4c", 0.2622, 0.25, 0.2969], ["O", "4c", 0.2905, 0.25, 0.641], ["O", "8d", 0.0054, 0.5023, 0.8314], ["O", "8d", 0.1175, 0.5077, 0.4946]], "relaxed_in": "r²SCAN0", "starting_structure": "a calculated one from the Materials Project", "before_relaxation": {"space_group": "Pnma", "cell": {"a": 12.492, "b": 5.525, "c": 8.015}, "sites": [["Bi", "4c", 0.0907, 0.25, 0.0127], ["Mg", "4c", 0.4052, 0.25, 0.1878], ["Mg", "4c", 0.4153, 0.25, 0.8012], ["V", "4c", 0.1984, 0.25, 0.4813], ["O", "4c", 0.2592, 0.25, 0.2892], ["O", "4c", 0.2935, 0.25, 0.6366], ["O", "8d", 0.0074, 0.5021, 0.8287], ["O", "8d", 0.1173, 0.5103, 0.4934]]}}, "notes_on_the_results": {"notes": ["Relaxed BiMg₂VO₆: space group Pnma, 40 atoms in the primitive cell, 12.96 Å³ per atom, 5.18 g/cm³", "Neighbours: Bi has 4 O (2 at 2.18 and 2 at 2.22 Å) [BiO₄, all to one side, with angles of 74, 76 and 119°]. Mg1 and Mg2 have 5 O at 1.97 to 2.05 Å [MgO₅ square pyramid]. V has 4 O (1 at 1.66, 1 at 1.67 and 2 at 1.71 Å) [VO₄ tetrahedron]. O1 and O2 have 1 V at 1.66 to 1.67 Å and 1 Mg at 1.97 to 1.98 Å. O3 has 2 Mg at 2.05 Å and 2 Bi at 2.18 and 2.22 Å. O4 has 1 V at 1.71 Å and 2 Mg at 2.03 Å. The shortest Mg–Mg distance is 3.03 Å, Bi–Mg 3.27 Å, Mg–V 3.35 Å, Bi–Bi 3.51 Å and Bi–V 3.73 Å.", "Formation energy: −2.482 eV per atom, from rhombohedral Bi (space group R-3m), hcp Mg (space group P6_3/mmc), bcc V (space group Im-3m) and O₂ molecules.", "Magnetism: no moments.", "r²SCAN had relaxed the crystal to 13.20 Å³ per atom.", "Band gap (r²SCAN0): 5.72 eV, direct, at a point near k = (0, 0, 0.46). Spin–orbit coupling, which is left out, may narrow this gap. In our tests on 266 insulators with bismuth, pooled over methods from PBE and r²SCAN to hybrids and G₀W₀, it took 0.45 eV off the gap in the median, and up to 1.7. On this structure r²SCAN's gap is 3.87 eV, and direct. Here k is in the reciprocal axes of the conventional cell."]}, "run_times": {"this_calculation": ["The learned potential PET-OMat, first guess at the structure, which DFT may not use (40 atoms): 9 s on 4 vCPUs (AMD EPYC).", "r²SCAN single point, 3 runs (40 atoms): from 15 s (105 k-points) to 27 s (24 k-points, spin-polarised) on 16 vCPUs, summing to 60 s.", "r²SCAN single point (40 atoms, 8 k-points): 15 s on 4 vCPUs (AMD EPYC).", "r²SCAN relaxation (40 atoms, 24 k-points, 7 steps): 26 s on 16 vCPUs (Intel Xeon).", "r²SCAN0 relaxation (40 atoms, 8 k-points, 7 steps): 1.8 min on 16 vCPUs (AMD EPYC).", "r²SCAN single point with band energies, 4 runs (40 atoms, 24 k-points): from 8 s (bands at 6 k-points) to 20 s (bands at 59 k-points) on 16 vCPUs, summing to 58 s.", "r²SCAN0 single point with band energies (40 atoms, 18 k-points, bands at 1 k-point): 66 s on 16 vCPUs (Intel Xeon).", "Together these used 87 vCPU-minutes."]}}